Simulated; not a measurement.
{"formula": "NdZn2", "space_group": "Imma", "property": "orbital make-up of the electronic states", "method": {"name": "r²SCAN, with Löwdin's projections of the states", "program": "our DFT code", "known_error": "In our tests on 61 crystals, our DFT code and VASP agreed within 0.05 eV on a centre and 1 point on a share nine times in ten, but another choice of orbitals often changes a share by 10 to 60% of itself, and typically moves a centre by 0.1 eV, or by 0.3 for an early metal's d and 0.7 for a metal's p."}, "notes": ["Our DFT code projects the states on free atoms' orbitals, made orthogonal by Löwdin's method, and our own script averages over energy, so counts and shares are approximate.", "A shell's centre is the mean energy of the middle 80% of its filled states, over all its element's atoms, and its marks are the means around their 10% and 90% points. Its count includes its share of the bonds, so a formally empty shell has one too.", "In our tests against measurement (in arXiv:1505.05245 and arXiv:2007.11150), r²SCAN put the d states of Zn and Cd 1.6 to 3.2 eV too high.", "Energies are from the Fermi level, and states are counted down to −17 eV. A shell may have gaps between its marks, so its centre is a mean and needn't be a level. Weight in a distant band can pull a mark far out, and the centre too.", "Densities of states are of both spins, and are converged to about 5%, except beside narrow peaks and in dips. Those at the Fermi level are averaged over about 0.1 eV, so beside a steep edge they take in its tail.", "The rest of the states lies in shells that aren't named, such as most elements' outer s, or in no orbital, as between the atoms. Most metals' empty p shells aren't projected on, so their neighbours' counts and shares take in part of that weight.", "The d shell of Nd is wide enough to take in part of the neighbours' states, so its weight in the filled states and at the Fermi level can be too high.", "The remaining notes are on the crystal's structure and ground state.", "Nd is calculated as trivalent, with its 4f electrons held in the core, so their moment and levels are left out. Its PAW file is pslibrary's, regenerated with an added f projector that was set by agreement with VASP."], "caution": "The crystal's structure or ground state is in some doubt; see the notes after the results.", "structure": {"cell": {"a": 4.572, "b": 7.437, "c": 7.453}, "sites": [["Nd", "4e", 0, 0.25, 0.0383], ["Zn", "8h", 0, 0.0561, 0.665]], "relaxed_in": "r²SCAN", "starting_structure": "a measured one from the Crystallography Open Database"}, "values": {"filled_shells": {"Nd 5d": {"electrons_per_atom": 2.8, "centre_eV": -1.74, "lower_mark_eV": -5.4, "upper_mark_eV": -0.2}, "Zn 3d": {"electrons_per_atom": 9.9, "centre_eV": -7.2, "lower_mark_eV": -7.6, "upper_mark_eV": -6.8}}, "states_at_the_fermi_level_per_eV_per_atom": 0.82, "mean_states_per_eV_per_atom_in_ranges_from_the_fermi_level": {"−1.5 to 0 eV": 0.64, "−0.3 to 0 eV": 0.89, "0 to 0.3 eV": 0.65, "0 to 1.5 eV": 0.54}, "shares_at_the_fermi_level_percent": {"Nd 5d": 59, "Zn 3d": 1, "the rest": 39}, "states_at_the_fermi_level_per_eV_per_atom_of_its_element": {"Nd 5d": 1.47, "Zn 3d": 0.014}}, "ground_state": {"method": "r²SCAN", "program": "our DFT code", "energy_above_hull_meV_per_atom": 0, "magnetic_order_without_4f_moments": "none"}, "notes_on_the_results": {"notes": ["Within 1.5 eV of the Fermi level the density of states, per eV and atom and averaged over about 0.1 eV, is highest (0.92) at −0.20 eV. It stays above half of that from −1.33 to +0.23 eV. Within 1.5 eV of the Fermi level it is lowest (0.30) at the lower end of that range.", "The remaining notes are on the crystal's structure and ground state.", "Learned potentials relaxed some other structures of this formula and put them higher, and DFT didn't calculate them, so one may still be lower."]}, "run_times": {"this_property": ["Our DFT code, r²SCAN single point with density of states (6 atoms, 9×9×9 k-mesh, 17×17×17 k-mesh for the density of states): 23 s on 16 vCPUs (Intel Xeon)."]}}